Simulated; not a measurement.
{"series": "A free film of monoclinic (P2₁/c) HfO2 with (-111) faces, 5 layers of cations thick, at its crystal's own lattice, with n × (O replaced by NH) on each face of the cell", "what_changes": "the number n", "about": "These values are gathered from the members' own records, and the series may have further members that aren't given here. A pair of members is compared in the methods that have both. The methods disagree on it if two put it in opposite orders, each by more than any stated margin, and it's otherwise too close to tell if one is within that margin. Signs are counted likewise. A percentage is null where the mean size is within the margin. Agreement between methods doesn't show that they're right.", "quantities": [{"quantity": "the mean surface energy of its two faces, against free NH3 and H2O at 0 K, in J/m²", "methods_and_checks": ["Single points, in VASP unless another code is named, on r²SCAN+rVV10 structures that the learned potential PET-MAD searched, at 0 K with static nuclei. One-shot HSE06 is HSE06's energy and levels on r²SCAN+rVV10's orbitals, without self-consistency. It hasn't been checked against measurements. A search with twice the effort, from another seed, found a lower form, by over 0.02 J/m², in 3 of 34 films with an ending or moved ions that keep their phase. The largest gain was 0.09 J/m², or 8% of their mean surface energy. The records give the forms so found, but a film with no such start may have missed as much."], "members": [{"member": "n = 2", "r²SCAN+rVV10": 2.215, "r²SCAN": 1.998, "PBEsol": 1.814, "LDA": 2.039, "one-shot HSE06": 1.801}, {"member": "n = 4", "r²SCAN+rVV10": 3.125, "r²SCAN": 2.931, "PBEsol": 2.657, "LDA": 2.874, "one-shot HSE06": 2.669}], "agreement": {"margin": 0.02, "all methods": {"on_each_member's_sign": {"agree": 2, "disagree": 0}, "on_each_pair's_order": {"agree": 1, "disagree": 0}}, "r²SCAN against r²SCAN+rVV10": {"on_each_member's_sign": {"agree": 2, "disagree": 0}, "on_each_pair's_order": {"agree": 1, "disagree": 0}, "mean_difference": -0.205, "mean_absolute_difference_as_percent_of_the_mean_size": 7.7, "mean_absolute_difference_in_changes_between_members_as_percent_of_their_mean_size": 2.5}, "PBEsol against r²SCAN+rVV10": {"on_each_member's_sign": {"agree": 2, "disagree": 0}, "on_each_pair's_order": {"agree": 1, "disagree": 0}, "mean_difference": -0.434, "mean_absolute_difference_as_percent_of_the_mean_size": 16.3, "mean_absolute_difference_in_changes_between_members_as_percent_of_their_mean_size": 7.4}, "LDA against r²SCAN+rVV10": {"on_each_member's_sign": {"agree": 2, "disagree": 0}, "on_each_pair's_order": {"agree": 1, "disagree": 0}, "mean_difference": -0.213, "mean_absolute_difference_as_percent_of_the_mean_size": 8.0, "mean_absolute_difference_in_changes_between_members_as_percent_of_their_mean_size": 8.2}, "one-shot HSE06 against r²SCAN+rVV10": {"on_each_member's_sign": {"agree": 2, "disagree": 0}, "on_each_pair's_order": {"agree": 1, "disagree": 0}, "mean_difference": -0.435, "mean_absolute_difference_as_percent_of_the_mean_size": 16.3, "mean_absolute_difference_in_changes_between_members_as_percent_of_their_mean_size": 4.6}}}, {"quantity": "the film's energy over the compound's usual crystal, against free NH3 and H2O at 0 K, in meV per cation", "methods_and_checks": ["Single points, in VASP unless another code is named, on r²SCAN+rVV10 structures that the learned potential PET-MAD searched, at 0 K with static nuclei. One-shot HSE06 is HSE06's energy and levels on r²SCAN+rVV10's orbitals, without self-consistency. It hasn't been checked against measurements. A search with twice the effort, from another seed, found a lower form, by over 0.02 J/m², in 3 of 34 films with an ending or moved ions that keep their phase. The largest gain was 0.09 J/m², or 8% of their mean surface energy. The records give the forms so found, but a film with no such start may have missed as much."], "members": [{"member": "n = 2", "r²SCAN+rVV10": 602.3, "r²SCAN": 543.2, "PBEsol": 493.2, "LDA": 554.4, "one-shot HSE06": 489.7}, {"member": "n = 4", "r²SCAN+rVV10": 849.7, "r²SCAN": 796.9, "PBEsol": 722.5, "LDA": 781.5, "one-shot HSE06": 725.6}], "agreement": {"margin": 3.0, "all methods": {"on_each_member's_sign": {"agree": 2, "disagree": 0}, "on_each_pair's_order": {"agree": 1, "disagree": 0}}, "r²SCAN against r²SCAN+rVV10": {"on_each_member's_sign": {"agree": 2, "disagree": 0}, "on_each_pair's_order": {"agree": 1, "disagree": 0}, "mean_difference": -55.9, "mean_absolute_difference_as_percent_of_the_mean_size": 7.7, "mean_absolute_difference_in_changes_between_members_as_percent_of_their_mean_size": 2.5}, "PBEsol against r²SCAN+rVV10": {"on_each_member's_sign": {"agree": 2, "disagree": 0}, "on_each_pair's_order": {"agree": 1, "disagree": 0}, "mean_difference": -118.0, "mean_absolute_difference_as_percent_of_the_mean_size": 16.3, "mean_absolute_difference_in_changes_between_members_as_percent_of_their_mean_size": 7.3}, "LDA against r²SCAN+rVV10": {"on_each_member's_sign": {"agree": 2, "disagree": 0}, "on_each_pair's_order": {"agree": 1, "disagree": 0}, "mean_difference": -58.1, "mean_absolute_difference_as_percent_of_the_mean_size": 8.0, "mean_absolute_difference_in_changes_between_members_as_percent_of_their_mean_size": 8.2}, "one-shot HSE06 against r²SCAN+rVV10": {"on_each_member's_sign": {"agree": 2, "disagree": 0}, "on_each_pair's_order": {"agree": 1, "disagree": 0}, "mean_difference": -118.0, "mean_absolute_difference_as_percent_of_the_mean_size": 16.3, "mean_absolute_difference_in_changes_between_members_as_percent_of_their_mean_size": 4.6}}}, {"quantity": "the film's gap, in eV", "methods_and_checks": ["Single points, in VASP unless another code is named, on r²SCAN+rVV10 structures that the learned potential PET-MAD searched, at 0 K with static nuclei. One-shot HSE06 is HSE06's energy and levels on r²SCAN+rVV10's orbitals, without self-consistency. The crystals' ionisation energies in HSE06, one-shot or self-consistent, against 9 from photoemission on oxides and GaN: 7% off on average (our mark is 10%), and 3 are too large in size; the changes between them are 71% off (mark 50%), and 24 of 27 go the right way. This missed our marks. A search with twice the effort, from another seed, found a lower form, by over 0.02 J/m², in 3 of 34 films with an ending or moved ions that keep their phase. The largest gain was 0.09 J/m², or 8% of their mean surface energy. The records give the forms so found, but a film with no such start may have missed as much. With hydrogen on the faces, the levels depend on which of several nearly tied arrangements is lowest. In 33 of our first 94 watered films with several forms, those within 0.1 eV of each other differed by over 0.5 eV in the vacuum's step, and by up to 1.9 eV, or 30% of an ionisation energy. One-shot gaps are wider than self-consistent ones by 10% in TiO2, 32% in CeO2, and within 5% of them in our other compounds that had both."], "members": [{"member": "n = 2", "r²SCAN+rVV10": 4.14, "one-shot HSE06": 5.13}, {"member": "n = 4", "r²SCAN+rVV10": 3.87, "one-shot HSE06": 4.54}], "agreement": {"margin": 0.05, "one-shot HSE06 against r²SCAN+rVV10": {"on_each_member's_sign": {"agree": 2, "disagree": 0}, "on_each_pair's_order": {"agree": 1, "disagree": 0}, "mean_difference": 0.83, "mean_absolute_difference_as_percent_of_the_mean_size": 20.7, "mean_absolute_difference_in_changes_between_members_as_percent_of_their_mean_size": 118.5}}}, {"quantity": "the crystal's ionisation energy through the film's faces, as their mean, in eV", "methods_and_checks": ["Single points, in VASP unless another code is named, on r²SCAN+rVV10 structures that the learned potential PET-MAD searched, at 0 K with static nuclei. One-shot HSE06 is HSE06's energy and levels on r²SCAN+rVV10's orbitals, without self-consistency. The crystals' ionisation energies in HSE06, one-shot or self-consistent, against 9 from photoemission on oxides and GaN: 7% off on average (our mark is 10%), and 3 are too large in size; the changes between them are 71% off (mark 50%), and 24 of 27 go the right way. This missed our marks. A search with twice the effort, from another seed, found a lower form, by over 0.02 J/m², in 3 of 34 films with an ending or moved ions that keep their phase. The largest gain was 0.09 J/m², or 8% of their mean surface energy. The records give the forms so found, but a film with no such start may have missed as much. With hydrogen on the faces, the levels depend on which of several nearly tied arrangements is lowest. In 33 of our first 94 watered films with several forms, those within 0.1 eV of each other differed by over 0.5 eV in the vacuum's step, and by up to 1.9 eV, or 30% of an ionisation energy. One-shot gaps are wider than self-consistent ones by 10% in TiO2, 32% in CeO2, and within 5% of them in our other compounds that had both."], "members": [{"member": "n = 2", "r²SCAN+rVV10": 6.09, "one-shot HSE06": 6.82}, {"member": "n = 4", "r²SCAN+rVV10": 4.9, "one-shot HSE06": 5.63}], "agreement": {"margin": 0.05, "one-shot HSE06 against r²SCAN+rVV10": {"on_each_member's_sign": {"agree": 2, "disagree": 0}, "on_each_pair's_order": {"agree": 1, "disagree": 0}, "mean_difference": 0.73, "mean_absolute_difference_as_percent_of_the_mean_size": 13.3, "mean_absolute_difference_in_changes_between_members_as_percent_of_their_mean_size": 0.0}}}, {"quantity": "the energy of the change from the bare film, against free NH3 and H2O at 0 K, in eV for each (O replaced by NH)", "methods_and_checks": ["Single points, in VASP unless another code is named, on r²SCAN+rVV10 structures that the learned potential PET-MAD searched, at 0 K with static nuclei. One-shot HSE06 is HSE06's energy and levels on r²SCAN+rVV10's orbitals, without self-consistency. It hasn't been checked against measurements. A search with twice the effort, from another seed, found a lower form, by over 0.02 J/m², in 3 of 34 films with an ending or moved ions that keep their phase. The largest gain was 0.09 J/m², or 8% of their mean surface energy. The records give the forms so found, but a film with no such start may have missed as much."], "members": [{"member": "n = 2", "r²SCAN+rVV10": 0.966, "r²SCAN": 0.999, "PBEsol": 0.864, "LDA": 0.874, "one-shot HSE06": 0.912}, {"member": "n = 4", "r²SCAN+rVV10": 1.102, "r²SCAN": 1.134, "PBEsol": 1.005, "LDA": 1.005, "one-shot HSE06": 1.046}], "agreement": {"margin": 0.03, "all methods": {"on_each_member's_sign": {"agree": 2, "disagree": 0}, "on_each_pair's_order": {"agree": 1, "disagree": 0}}, "r²SCAN against r²SCAN+rVV10": {"on_each_member's_sign": {"agree": 2, "disagree": 0}, "on_each_pair's_order": {"agree": 1, "disagree": 0}, "mean_difference": 0.0325, "mean_absolute_difference_as_percent_of_the_mean_size": 3.1, "mean_absolute_difference_in_changes_between_members_as_percent_of_their_mean_size": 0.7}, "PBEsol against r²SCAN+rVV10": {"on_each_member's_sign": {"agree": 2, "disagree": 0}, "on_each_pair's_order": {"agree": 1, "disagree": 0}, "mean_difference": -0.0995, "mean_absolute_difference_as_percent_of_the_mean_size": 9.6, "mean_absolute_difference_in_changes_between_members_as_percent_of_their_mean_size": 3.7}, "LDA against r²SCAN+rVV10": {"on_each_member's_sign": {"agree": 2, "disagree": 0}, "on_each_pair's_order": {"agree": 1, "disagree": 0}, "mean_difference": -0.0945, "mean_absolute_difference_as_percent_of_the_mean_size": 9.1, "mean_absolute_difference_in_changes_between_members_as_percent_of_their_mean_size": 3.7}, "one-shot HSE06 against r²SCAN+rVV10": {"on_each_member's_sign": {"agree": 2, "disagree": 0}, "on_each_pair's_order": {"agree": 1, "disagree": 0}, "mean_difference": -0.055, "mean_absolute_difference_as_percent_of_the_mean_size": 5.3, "mean_absolute_difference_in_changes_between_members_as_percent_of_their_mean_size": 1.5}}}, {"quantity": "the mean surface stress, in N/m", "methods_and_checks": ["Single points, in VASP unless another code is named, on r²SCAN+rVV10 structures that the learned potential PET-MAD searched, at 0 K with static nuclei. One-shot HSE06 is HSE06's energy and levels on r²SCAN+rVV10's orbitals, without self-consistency. It hasn't been checked against measurements. A search with twice the effort, from another seed, found a lower form, by over 0.02 J/m², in 3 of 34 films with an ending or moved ions that keep their phase. The largest gain was 0.09 J/m², or 8% of their mean surface energy. The records give the forms so found, but a film with no such start may have missed as much."], "members": [{"member": "n = 2", "r²SCAN+rVV10": 3.09}, {"member": "n = 4", "r²SCAN+rVV10": 1.83}]}]}